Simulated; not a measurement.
{"fragment": "H", "formula": "H", "covered_by": "O*, 17 in the cell, or 15.2 a nm²", "face": "Mo(110)", "about": "Part of a network of reactions for the thermal atomic layer deposition of Mo on itself. The slab was cut from the crystal at rev-vdW-DF2's lattice (a = 3.149 Å), and is 6.7 Å thick, with its lowest 50% of atoms held. In rev-vdW-DF2's tests of this slab with Cl, CO and an adatom, a finer k-mesh than the energies' moved an energy of adsorption by up to 0.03 eV (1.5%), a wider cell (where the site was the same) by 0.02 eV (0.8%), and more held layers by 0.02 eV (0.9%), where the percentages are of those energies' mean size. ", "method": "Plane-wave PAW DFT in our DFT code. rev-vdW-DF2 made the structures and vibrations, from starts that learned potentials proposed, and r²SCAN+rVV10, optB88-vdW and RPBE are single points on those structures. optB88-vdW is close kin to rev-vdW-DF2, so their agreement shows little. RPBE has no dispersion, so it binds large fragments too weakly, to the slab and to each other. A star marks what is adsorbed. Energies are electronic, with no zero-point energy unless they say so. PET-MAD ran with D3 dispersion. The slab is Mo64, with its lowest 32 atoms held, in a cell of 1.12 nm² by 22.5 Å, with a dipole correction. Its k-mesh is 2×2 shifted for structures and 3×3 for energies, which are extrapolated from a Gaussian smearing of 0.2 eV. Each energy had a search for lower electronic states. rev-vdW-DF2's also tested for a magnet, and the other methods have spin only where it found one. In a bond or a structure the slab's atoms are marked (s) and the layer's (l), and z is from the slab's highest atom under the layer alone. Atoms count as bonded within 1.22 times the sum of their covalent radii plus 0.1 Å, and hollows of different stacking aren't told apart. Wavenumbers are with the slab held still, so by the reduced mass the stretch of a bond to one of its atoms is too low, by up to about half where that atom is much the lighter. The layer is held still too, so the stretch of a heavy atom's bond to one of its light atoms can be several times too low. The layer's copies are spectators, and whatever the equation names is added to them. Every structure has that same count, which stay whole on the slab but are arranged anew, and its energy is taken against the layer alone, as its own search arranged it, which needn't be the lowest way. What is added can squeeze the spectators into the rest of a small cell, which can cost more than on a wide face at this coverage. Only a metal atom that is added, bare or in a complex, may bond to spectators, and not if one of its ligands is their like. Any other bond to one counts as another species, and so as another step. Whether such a layer would form, or last at a process's temperature, isn't tested here.", "the_layer_alone_in_rev-vdW-DF2": {"copies_by_their_bonds": {"O to 3 Mo": 12, "O to 4 Mo": 4, "O to 5 Mo": 1}, "copies_under_a_slab_atom": 1, "it_rebuilds_the_face": "It moves atoms of the slab by up to about 1.1 Å."}, "known_errors": ["Against 9 binding energies of H, O and small molecules on Ru, Rh and Ir, derived from measurements, the mean absolute error was 0.33 eV (29% of the mean size) in rev-vdW-DF2, 0.49 (43%) in r²SCAN+rVV10, 0.33 (29%) in optB88-vdW and 0.29 (25%) in RPBE. In rev-vdW-DF2, all of them were too strong. RPBE's error is mostly that of NH₃ and two alkanes, which it binds too weakly or not at all. In rev-vdW-DF2, 7 differences between them of over 0.2 eV (0.61 on average) were 25% off, and 100% had the right sign. So rev-vdW-DF2 missed our pass mark (0.2 eV and 25%, with differences under 50% off and 85% right in sign). Trends between faces are barely tested. No measured case had a halogen, a precursor or a large ligand, or was on Mo or a compound.", "That check is of clean faces. Among spectators only two values were checked, water's binding among O on Ru and CO's barrier to burning among O on Rh (with 0.44 of a layer, against the measured 0.5), and the mean absolute error was 0.18 eV (20% of the mean size) in rev-vdW-DF2, 0.33 (37%) in r²SCAN+rVV10, 0.18 (21%) in optB88-vdW and 0.27 (30%) in RPBE. These are too few for a pass.", "A lower arrangement may exist. A fragment that is no step's reactant has seldom had such a start.", "Of 161 random states and tops on covered faces, a search twice as long from another seed found one lower by over 0.1 eV for 29 (18%), by 1.12 eV at most, and only a higher one for 25. It found one for 1 of the 2 that had none.", "In 14 random cases with no spin in the narrower cells, VASP's r²SCAN+rVV10 gave the saddles' heights over their two ends within 0.008 eV of this program's on average (1.0% of their mean size), and 0.04 eV at worst."], "search": "The learned potential PET-MAD relaxed 72 starts, and then 32 changes to the lowest. Some were set aside, as it bonded to a spectator (35 starts); two spectators came within bonding distance (4 starts). Another learned potential relaxed the lowest again. DFT relaxed 3 of the proposed structures.", "reaction": "0.5 H2(g) → H*", "its_energy_eV": {"covered": {"rev-vdW-DF2": 0.18, "r²SCAN+rVV10": 0.15, "optB88-vdW": 0.2, "RPBE": 0.34, "range": "0.19 eV, 87% of their mean size (0.05 eV without RPBE)", "signs": "agree"}, "clean": {"rev-vdW-DF2": -0.7, "r²SCAN+rVV10": -0.81, "optB88-vdW": -0.67, "RPBE": -0.58}}, "rise_from_the_clean_face_eV": {"rev-vdW-DF2": 0.89, "r²SCAN+rVV10": 0.96, "optB88-vdW": 0.87, "RPBE": 0.92, "range": "0.09 eV, 10% of their mean size (0.09 eV without RPBE)", "signs": "agree"}, "in_rev-vdW-DF2": {"bonded": "H to 4 Mo", "bonded_on_the_clean_face": "H to 3 Mo", "bonds_to_the_slab_Å": {"H1–Mo(s)": [1.86, 1.88, 1.93, 1.94]}, "bader_charge_e": -0.48, "work_function_eV": {"the_layer_alone": 6.29, "with_it": 6.28}, "wavenumbers_cm-1": "926 1099 1575", "to_the_nearest_spectators_Å": ["H1–O(l) 2.53", "H1–O(l) 2.63", "H1–O(l) 2.69"], "structure_Å": "H1 0.00 0.00 -1.90; Mo(s) 0.85 -1.18 -3.10; Mo(s) 0.02 1.45 -3.17; Mo(s) 1.57 0.46 -0.87; Mo(s) -1.02 -0.41 -0.40; O(l) -0.04 1.30 0.27; O(l) 0.91 -1.26 0.23; O(l) -1.16 2.43 -1.81"}, "notes_on_the_results": {"doubts": ["H*, with the layer, moves an atom of the slab by about 1.12 Å, so it doesn't simply lie on the face as that was cut."]}, "run_times": ["a search for a fragment's layers with the learned potential PET-MAD (89 atoms): 1,288 s on 16 vCPUs (AMD EPYC).", "anneals by molecular dynamics, and relaxations with a learned potential, and not DFT (81 atoms): 111 s on one shared H100.", "relaxations with a learned potential, and not DFT, 2 runs (81 to 82 atoms): 2 s each on one shared H100.", "rev-vdW-DF2 relaxation of a slab in our DFT code, 7 runs (81 to 82 atoms): 48 to 102 s each on 16 vCPUs (AMD EPYC, Intel Xeon).", "rev-vdW-DF2 single point on a slab in our DFT code, with a search for lower electronic states, 3 runs (81 to 82 atoms): 49 to 429 s each on 16 vCPUs (AMD EPYC, Intel Xeon).", "a search for a fragment's poses with the learned potential PET-MAD (65 atoms): 28 s on 16 vCPUs (AMD EPYC).", "a search for a fragment's poses among spectators with the learned potential PET-MAD (82 atoms): 267 s on 16 vCPUs (AMD EPYC).", "r²SCAN+rVV10 single point on a slab in our DFT code, with a search for lower electronic states, 2 runs (81 to 82 atoms): 146 to 150 s each on 16 vCPUs (AMD EPYC).", "optB88-vdW single point on a slab in our DFT code, with a search for lower electronic states, 2 runs (81 to 82 atoms): 48 to 61 s each on 16 vCPUs (AMD EPYC).", "RPBE single point on a slab in our DFT code, with a search for lower electronic states, 2 runs (81 to 82 atoms): 39 to 52 s each on 16 vCPUs (AMD EPYC).", "rev-vdW-DF2 force constants of an adsorbate by finite differences in our DFT code (82 atoms): 102 s on 16 vCPUs (AMD EPYC)."]}